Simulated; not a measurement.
{"formula": "AuSb3Se3", "space_group": "P2_1/m", "property": "band gap", "method": {"name": "HSE06, without phonons or spin–orbit coupling, but for the values that name the coupling", "program": "dft", "known_error": "In our tests HSE06 closed several narrow gaps, of up to 0.3 eV, and an optical one of 0.75 eV. A zero can also be false where the real crystal has a lower symmetry."}, "notes": ["The calculation keeps the crystal's symmetry, so it could miss a gap that needs orbitals or charges to order, or atoms to pair."], "structure": {"cell": {"a": 8.109, "b": 3.951, "c": 11.399, "beta": 89.71}, "sites": [["Au", "2e", 0.1312, 0.25, 0.3709], ["Sb", "2e", 0.1162, 0.25, 0.6136], ["Sb", "2e", 0.1228, 0.25, 0.1224], ["Sb", "2e", 0.6224, 0.25, 0.6575], ["Se", "2e", 0.1312, 0.25, 0.8857], ["Se", "2e", 0.6314, 0.25, 0.3634], ["Se", "2e", 0.6251, 0.25, 0.8867]], "relaxed_in": "r²SCAN+rVV10", "starting_structure": "a calculated one from the Alexandria database"}, "values": {"band_gap_eV": 0.0, "band_gap_with_spin_orbit_eV": 0.0}, "ground_state": {"method": "r²SCAN+rVV10", "program": "dft", "energy_above_hull_meV_per_atom": 62, "band_gap_eV": 0.0, "band_gap_with_spin_orbit_eV": 0.0, "magnetic_order": "none"}, "notes_on_the_results": {"notes": ["When HSE06 is made self-consistent with spin–orbit coupling, there is still no gap."]}, "run_times": {"this_property": ["HSE06 single point with band energies (14 atoms, 48 k-points, bands at 9 k-points): 38 s on 16 vCPUs (AMD EPYC).", "r²SCAN+SOC single point with band energies (14 atoms, 72 k-points, with a search for the band edges over many further k-points): 55 s on 16 vCPUs (AMD EPYC).", "HSE06+SOC single point with band energies (14 atoms, 48 k-points, bands at 5 k-points): 13 min on 16 vCPUs (Intel Xeon).", "r²SCAN single point (14 atoms, 24 k-points): 11 s on 4 vCPUs (Intel Xeon).", "r²SCAN single point (14 atoms, 264 k-points): 9 s on 16 vCPUs (AMD EPYC).", "r²SCAN single point with band energies (14 atoms, 120 k-points, bands at 180 k-points): 12 s on 16 vCPUs (AMD EPYC).", "Together these used 4.1 vCPU-hours."]}}